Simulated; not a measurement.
{"formula": "Tl2CuCdF6", "space_group": "I4/mmm", "property": "magnetic ground state among collinear orders", "method": {"name": "r²SCAN+U (U = 3 eV on Cu)", "program": "dft", "known_error": "It can choose the wrong order, or give one to a crystal that really has none, and on three antiferromagnets of divalent Cu in our tests, r²SCAN with a U made the strongest coupling 1.3 to 1.9 times the measured one. Its competing phases and elements may have used any of our builds. Put on one zero, their energies agreed within 0.13 meV per atom in nine of ten, but about one magnetic run in fifty ended in another state."}, "notes": ["The moments are spins alone, and a site's is that within a sphere whose radius is about 0.4 of its atom's shortest bond.", "A label such as F2 counts that element's sites, in the structure's order.", "The values with spin–orbit coupling rest on a further run, with no atom moved and the spins started along c. All the others leave it out.", "In our tests on five chlorides and bromides, the gap in r²SCAN with a U was up to 1.5 eV too narrow. We have tested no fluoride, whose gap may be several eV too narrow.", "Where Cu is beyond divalent, the gap and the moments can be false: r²SCAN with a U gave both to LaCuO₃, whose films are paramagnetic metals (Wang et al., arXiv:2504.07369, 2025)."], "caution": "Some of these results are doubtful; see the notes after them.", "values": {"magnetic_order": "antiferromagnetic", "kind_of_order_is_decided_in_this_method": true, "net_moment_μB_per_formula_unit": 0.0, "site_moments_μB": {"Cu": [0.81, -0.81], "F2": [0.04, -0.04]}, "with_spin_orbit": {"sizes_of_spin_moments_μB": {"Cu": 0.8}}, "without_it_on_the_same_k_points": {"sizes_of_spin_moments_μB": {"Cu": 0.81}}, "list_of_orders": [{"order": "the ground state's order (spins opposed in all of the Cu–Cu pairs at 5.90 Å and half at 6.10 Å)", "energy_meV_per_magnetic_atom": -2.9}, {"order": "spins opposed in half of the Cu–Cu pairs at 5.90 Å and half at 6.10 Å", "energy_meV_per_magnetic_atom": -1.2}, {"order": "parallel spins", "energy_meV_per_magnetic_atom": 0}, {"order": "spins opposed in none of the Cu–Cu pairs at 5.90 Å and all at 6.10 Å", "energy_meV_per_magnetic_atom": 0.8}]}, "structure": {"cell": {"a": 5.899, "c": 8.902}, "sites": [["Tl", "4d", 0, 0.5, 0.25], ["Cu", "2a", 0, 0, 0], ["Cd", "2b", 0, 0, 0.5], ["F", "4e", 0, 0, 0.2555], ["F", "8h", 0.2311, 0.2311, 0]], "relaxed_in": "r²SCAN+U (U = 3 eV on Cu)", "starting_structure": "a calculated one from the Alexandria database"}, "ground_state": {"method": "r²SCAN+U", "program": "dft", "energy_above_hull_meV_per_atom": 5}, "notes_on_the_results": {"notes": ["By their coarse meshes of k-points, the list's energies can be several meV off.", "Spins are opposed in all of the Cu–Cu pairs at 5.90 Å and in half at 6.10 Å. The spins form alternating (110) layers, 4.2 Å apart.", "This is the lowest state found from five collinear starts. The list's distances and energies, per Cu, are from rougher runs with fewer k-points, on the structure relaxed from parallel spins. With the full k-points, and relaxed only where that promised a gain, this state lies 2.9 meV per Cu below parallel spins. Relaxing this order promised next to no gain, so its structure is the one to which the parallel start relaxed. The list leaves out the state without moments, which lies at +972.", "The electrons with a U may settle in several states, and this is the lowest that a search found in this cell."]}}